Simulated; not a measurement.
{"formula": "NaPuWMoO8", "space_group": "I-4", "property": "relaxed structure and formation energy", "method": {"name": "r²SCAN+U (U = 1 eV on Pu, 3 eV on W and 2.7 eV on Mo)", "program": "dft", "known_error": "On 18 oxides and halides of Np and Pu in our tests, each left out of the fit of its elements' energies, it missed measured formation enthalpies by 0.04 eV per atom on average, but, partly against estimated enthalpies, it put some halides 0.05 to 0.27 too low."}, "notes": ["A learned potential took the relaxation's first steps, and DFT finished it. No distortion of lower symmetry was looked for, except any that an order of spins or orbitals brings, so the crystal may be unstable against one.", "The values with spin–orbit coupling rest on a further run, with no atom moved and the spins started along c. All the others leave it out.", "The hull is built from a list of measured and predicted phases of these elements, in the same method. Most of those were relaxed by a learned potential and then loosely by DFT, which in a few left the potential's cell as it was.", "The energies of the metals with a U, and of O₂, F₂ and Cl₂, each have a shift that is fitted to measured formation enthalpies.", "The density takes Pu's mass number as 244.", "A label such as O1 counts that element's sites, in the structure's order.", "The formation energy is relative to bcc Na, Pu's fitted energy, W's fitted energy, Mo's fitted energy and O₂'s fitted energy.", "Our list of phases has no other structure of this formula, so none was compared.", "The moments on plutonium are the spins alone, without the orbital moment, which opposes the spin and is usually as large or larger. The real moments on plutonium, and their order, may be quite different, or they may vanish. With five 5f electrons plutonium's real moment is about 1 μB at most, and with six it is zero, so a larger spin here doesn't mean a larger real moment.", "Plutonium has no stable isotope, so this crystal is radioactive.", "The formation energy isn't corrected for spin–orbit coupling.", "In our tests on NpO₂ and PuO₂, the gap in r²SCAN+U was 0.9 to 1.4 eV too narrow (against the measured gaps in McCleskey et al., J. Appl. Phys. 113, 013515, 2013).", "With spin–orbit coupling a gap in r²SCAN+U is usually too narrow, so it needn't be nearer the real one than the gap without.", "r²SCAN+U can choose the wrong magnetic order, or give one to a crystal that really has none."], "caution": "Some of these results are doubtful; see the notes after them.", "structure": {"cell": {"a": 5.295, "c": 11.395}, "sites": [["Na", "2a", 0, 0, 0], ["Pu", "2c", 0, 0.5, 0.25], ["W", "2d", 0, 0.5, 0.75], ["Mo", "2b", 0, 0, 0.5], ["O", "8g", 0.1471, 0.2351, 0.4119], ["O", "8g", 0.1555, 0.7401, 0.8339]], "relaxed_in": "r²SCAN+U (U = 1 eV on Pu, 3 eV on W and 2.7 eV on Mo)", "before_relaxation": {"source": "a calculated one from the Open Quantum Materials Database", "space_group": "I-4", "cell": {"a": 5.264, "c": 11.331}, "sites": [["Na", "2a", 0, 0, 0], ["Pu", "2c", 0, 0.5, 0.25], ["W", "2d", 0, 0.5, 0.75], ["Mo", "2b", 0, 0, 0.5], ["O", "8g", 0.1534, 0.2375, 0.4111], ["O", "8g", 0.1572, 0.7435, 0.8355]]}}, "values": {"formation_energy_eV_per_atom": -2.526, "energy_above_hull_meV_per_atom": 2, "band_gap_eV": 1.52, "gap_is_direct": false, "least_direct_gap_eV": 1.54, "density_g_per_cm3": 7.01, "volume_Å3_per_atom": 13.31, "magnetic_order": "ferromagnetic", "kind_of_order_is_decided_in_this_method": false, "net_moment_μB_per_formula_unit": 5.0, "band_gap_with_spin_orbit_eV": 1.23, "dimensions_of_bonding": 3, "is_polar": false, "nearest_neighbours_Å": {"Mo–O": 1.78, "W–O": 1.79, "Pu–O": 2.44, "Na–O": 2.48}, "neighbours": {"Na": "8 O (4 at 2.48 and 4 at 2.54 Å) [NaO₈ triangular dodecahedron]", "Pu": "8 O (4 at 2.44 and 4 at 2.48 Å) [PuO₈ triangular dodecahedron]", "W": "4 O at 1.79 Å [WO₄ tetrahedron, angles 107 to 115°]", "Mo": "4 O at 1.78 Å [MoO₄ tetrahedron]", "O1": "1 Mo at 1.78 Å, 1 Pu at 2.44 Å and 1 Na at 2.54 Å", "O2": "1 W at 1.79 Å, 1 Pu at 2.48 Å and 1 Na at 2.48 Å"}, "shortest_distances_of_other_pairs_Å": {"Na–Mo": 3.74, "Pu–W": 3.74, "Na–Pu": 3.89, "Na–W": 3.89, "Pu–Mo": 3.89, "W–Mo": 3.89}, "lowest_mixture_of_other_formulas": [{"formula": "Na2W4O13", "space_group": "P-1", "share_of_atoms": 0.396, "formation_energy_eV_per_atom": -2.241, "structure_is_from": "the Materials Project"}, {"formula": "Na4PuMo4O16", "space_group": "I4_1/a", "share_of_atoms": 0.26, "formation_energy_eV_per_atom": -2.281, "structure_is_from": "the Materials Project"}, {"formula": "PuO2", "space_group": "Fm-3m", "share_of_atoms": 0.219, "formation_energy_eV_per_atom": -3.613, "structure_is_from": "the Materials Project"}, {"formula": "MoO2", "space_group": "P4_2/mnm", "share_of_atoms": 0.125, "formation_energy_eV_per_atom": -2.052, "structure_is_from": "the Materials Project"}], "energy_above_that_mixture_meV_per_atom": 2}, "notes_on_the_results": {"notes": ["The lowest orders that were compared lie within 1 meV per magnetic atom of each other, so in this method the crystal would order only below about 10 K, if at all, unless other pairs of spins couple more strongly.", "Through its 8 O, Na shares edges with 4 Pu, and corners with 4 W and 4 Mo. Through its 8 O, Pu shares edges with 4 Na, and corners with 4 W and 4 Mo. Through its 4 O, W shares corners with 4 Na and 4 Pu. Through its 4 O, Mo shares corners with 4 Na and 4 Pu.", "The magnetic order is undecided, since the lowest states are too close to rank with confidence.", "The gap depends on the order: in r²SCAN+U and on the same k-points, another state, with opposed spins and no net moment, has a gap that is 0.09 eV wider.", "An order of the f orbitals strains the crystal by up to 0.3% and shifts atoms by up to 0.03 Å, which is averaged out in the structure that is given. Before that averaging, Pu has 8 O (2 at 2.42, 4 at 2.47 and 2 at 2.48 Å).", "Occupations of the f and d shells' natural orbitals, out of 1 for each spin, with U = 2.7 eV on Mo and 1 eV on Pu and 3 eV on W: Pu, majority 0.99 × 3, 0.98 × 2, 0.06, 0.04 and minority 0.05, 0.03, 0.02 × 4, 0.01; W, majority 0.38, 0.37 × 3, 0.36 and minority 0.38, 0.37 × 2, 0.36, 0.34; Mo, majority 0.41, 0.40 × 3, 0.39 and minority 0.40, 0.39 × 2, 0.38 × 2. These 5f orbitals are found without spin–orbit coupling, which would mix them, so the real states are combinations of them.", "The electrons with a U may settle in several states, and this is the lowest that a search found in this cell. The orbitals with a U have less symmetry than the starting structure, and the atoms were free to follow.", "The band gap is indirect, from a point near k = (0.14, 0.37, 0) to the zone-boundary point k = (0, 0, 1). Both edges of the gap belong to the majority spin. The least direct gap within one spin lies at a point near k = (0.32, 0.01, 0). Here k is in the reciprocal axes of the conventional cell."]}, "run_times": {"relaxation_and_ground_state": ["The learned potential PET-OMat, first guess at the structure, which DFT may not use (12 atoms): 13 s on 4 vCPUs (Intel Xeon).", "r²SCAN+U single point, 13 runs (spin-polarised): from 17 s (12 atoms, 32 k-points, light settings) to 1.8 min (12 atoms, 75 k-points) on 4 vCPUs (Intel Xeon), summing to 13 min.", "r²SCAN+U single point, 5 runs (24 atoms, spin-polarised): from 16 s (36 k-points, light settings) to 2.1 min (128 k-points) on 16 vCPUs (Intel Xeon), summing to 3.4 min.", "r²SCAN+U search for the lowest filling of the orbitals, 3 runs (12 atoms, 16 k-points, spin-polarised, light settings): 17 s to 3.6 min each on 4 vCPUs (Intel Xeon), summing to 7.2 min.", "r²SCAN+U relaxation, 5 runs (12 atoms, spin-polarised): from 67 s (60 k-points, 3 steps) to 2.0 min (245 k-points, 2 steps) on 16 vCPUs (Intel Xeon), summing to 8.0 min.", "r²SCAN+U single point with band energies, 3 runs (12 atoms, 256 k-points, spin-polarised): from 51 s (bands at 15 k-points) to 79 s (bands at 124 k-points) on 16 vCPUs (Intel Xeon), summing to 3.1 min.", "r²SCAN+U single point with band energies (12 atoms, 36 k-points, bands at 18 k-points, spin-polarised): 40 s on 4 vCPUs (Intel Xeon).", "r²SCAN+U+SOC single point with band energies, 2 runs (12 atoms, 36 k-points): 56 s (bands at 18 k-points) and 5.2 min (with a search for the band edges over many further k-points) on 16 vCPUs (Intel Xeon).", "Together these used 6.9 vCPU-hours."]}}